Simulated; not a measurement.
{"formula": "Y2Si2O7", "space_group": "C2/m", "property": "point defect", "of": {"defect": "P on Si's site"}, "method": {"name": "HSE06 supercell at one k-point, with the atoms held where r²SCAN left them after a search in PBEsol, and corrected for its size", "program": "VASP 6.6.1, with our DFT code for the band gap and the permittivities, and pydefect 0.10.1 for the correction", "known_error": "Twenty donors' levels were 0.13 eV from measured ones on average, but the eight deeper than 0.1 eV were 0.3 off and the worst 1.2."}, "notes": ["Charges from +1 to −1 were calculated, in a supercell of 66 atoms whose images lie 9.5 Å apart. There, at one mean-value k-point, away from Γ, VASP relaxed ten defect structures with PBEsol, and then, with r²SCAN, the best at each charge that the defect held. A relaxation stops, often at its first step in the second functional, once it is predicted to gain under 4 meV more in the first or 8 meV in the second, and that gain is counted. One that runs out of steps may have up to 50 meV left. The size correction (after Kumagai and Oba) uses a static permittivity of 8.1 to 9.4 by axis.", "Only the nearest neighbours are listed, so longer bonds may be left out.", "The remaining notes are on the crystal's structure and ground state.", "The gap in r²SCAN is typically 20 to 30% too narrow, by our tests."], "caution": "Some of these results are doubtful; see the notes after them.", "structure": {"cell": {"a": 6.884, "b": 8.992, "c": 4.732, "beta": 101.8}, "sites": [["Y", "4g", 0, 0.3065, 0], ["Si", "4i", 0.2179, 0, 0.4128], ["O", "2c", 0, 0, 0.5], ["O", "4i", 0.3798, 0, 0.7144], ["O", "8j", 0.2357, 0.1489, 0.2224]], "relaxed_in": "r²SCAN", "starting_structure": "a measured one from the Crystallography Open Database"}, "values": {"host_band_gap_eV": 6.59, "stable_charges": [1, -1], "transition_levels": [{"charges": "+1/-1", "above_valence_band_eV": 5.39, "below_conduction_band_eV": 1.21}]}, "ground_state": {"method": "r²SCAN", "program": "our DFT code", "energy_above_hull_meV_per_atom": 0, "magnetic_order": "none"}, "notes_on_the_results": {"notes": ["VASP then ran HSE06 on four of the defect's structures and on the perfect cell, with the atoms held. Those are the states that were stable in r²SCAN or might become so, and the hybrid hasn't tested any other charge. The valence-band top is the perfect cell's highest level, moved by r²SCAN's step from its k-point to the true top, and the gap of 6.6 eV is HSE06's by our DFT code.", "As the Fermi level rises through the gap, the defect's charge goes from +1 to −1. (+1/−1) lies 5.39 eV above the valence-band top and 1.21 eV below the conduction-band bottom. It takes more than one electron at once (negative U), and there the charge 0 lies 0.99 eV higher.", "Counting from the valence-band top, the study from r²SCAN's energies, in the same gap, has (+1/−1) at 5.25 eV.", "At a charge of +1, it has 4 O at 1.54 Å, where Si had 4 O at 1.63 Å. At a charge of −1, it has 3 O at 1.63 Å, where Si had 4 O at 1.63 Å, and lies 0.3 Å off the site, and one O atom has moved 1.3 Å off its site.", "HSE06 often makes so wide a gap too narrow, by a few tenths of an eV or, in the widest, by over 2 eV, so levels may lie further from one edge or both than is given, and one just inside the true gap may be missed."]}, "run_times": {"this_property": ["Our DFT code, r²SCAN single point (11 atoms, 75 k-points): 4 s on 4 vCPUs (AMD EPYC).", "Our DFT code, HSE06 single point with band energies (11 atoms, 36 k-points, bands at 2 k-points): 18 s on 16 vCPUs (AMD EPYC).", "Our DFT code, r²SCAN single point with band energies (11 atoms, 150 k-points, bands at 4 k-points): 4 s on 4 vCPUs (AMD EPYC).", "Our DFT code, r²SCAN DFPT Γ-point phonons, permittivity and Born charges with their ground state (11 atoms, 75 k-points, 75-point k-mesh for the density and further k-points of its own for the field's response): 20 s on 16 vCPUs (AMD EPYC).", "pydefect, finite-size charge corrections, 16 runs: 2 to 3 s each on 4 vCPUs (AMD EPYC), summing to 38 s.", "Its runs, timed or not, include those on the perfect crystal, and the semilocal search for the defect's structures."]}}